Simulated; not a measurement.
{"material": "amorphous Hf₀.₈Y₀.₂O₁.₉ on monolayer WS₂", "family": "amorphous insulators on monolayer channels", "design": {"channel": "WS2", "host": "Hf", "guest": "Y", "share": 0.2, "nitrogen": 0}, "what": "one cell of amorphous Hf₀.₈Y₀.₂O₁.₉", "formula": "Hf24Y6O57", "method": "Quenched from the melt with the learned potential PET-MAD, which also gave the vibrations, and relaxed with its cell in r²SCAN (our DFT code). The gap with vibrations is from one snapshot, so its difference from the gap at rest is noisy. A gap is at Γ. It passes over one filled level for every 20 anions, and up to as many empty ones that are spread over fewer than ten atoms. The optical permittivity is from r²SCAN in VASP.", "check_against_measurements": {"summary": "This method failed its check, against 20 barriers for holes by photoemission on MoS₂ and WS₂ of one or more layers. A change of insulator was 1.31 eV off (root mean square), where 0.5 was allowed and predicting no change gives 1.28. The values were 1.0 eV off, and the worst, one each of TiO₂ and ZnO, 2.5 eV. Three changes of channel on silica were 0.95 eV off, against 0.57. Six conduction edges by internal photoemission were from 0.4 eV too low to 1.4 eV too high. These figures are from before hydrogen was tethered to the anions in the melt. The channel's gap, which the barrier for electrons subtracts, is unchecked, as are the density, the permittivity and the bonds.", "properties": {}}, "caveats": ["By our own rule, a cell is partly crystallised if its cations' strongest Bragg peak is over half a perfect crystal's. Glassy ones have 0.15 to 0.4 of it, and some lie between.", "The hybrid's gaps of these glasses can miss those of real films by about 2 eV either way. Silica's is 9.9 eV against a measured 8.9 (Afanas'ev and Stesmans, 2000)."], "quench_ps": 13.8, "partly_crystallised": false, "density_g_cm3": 8.295, "optical_permittivity_zz": 3.958, "gap_ev": {"r2scan": 4.58, "hse06": 5.647, "dielectric_dependent_pbe0": 6.424, "dielectric_dependent_pbe0_with_vibrations": 6.118}, "cations": {"Hf": {"anions_around": 6.208, "median_bond_angstrom": 2.095}, "Y": {"anions_around": 6.667, "median_bond_angstrom": 2.279}}, "largest_force_left_ev_angstrom": 0.057, "structure_from_learned_potential": {"lattice_angstrom": [[10.487, 0.0, 0.0], [0.0, 10.487, 0.0], [0.0, 0.0, 10.487]], "sites_fractional": [["Hf", 0.6741, 0.9638, 0.1651], ["O", 0.1043, 0.8432, 0.4493], ["Hf", 0.6564, 0.0498, 0.7725], ["Hf", 0.4328, 0.3592, 0.469], ["O", 0.9713, 0.3926, 0.8848], ["Hf", 0.4495, 0.0811, 0.9746], ["Y", 0.7495, 0.1221, 0.4215], ["O", 0.8036, 0.7479, 0.957], ["O", 0.2851, 0.2094, 0.2026], ["Hf", 0.3516, 0.3639, 0.0834], ["Y", 0.5943, 0.7544, 0.911], ["O", 0.1746, 0.012, 0.2665], ["Hf", 0.0209, 0.8843, 0.2629], ["O", 0.5746, 0.1969, 0.8621], ["O", 0.6033, 0.565, 0.823], ["O", 0.4436, 0.4093, 0.2775], ["O", 0.7449, 0.6955, 0.5149], ["O", 0.6188, 0.9732, 0.9655], ["O", 0.9076, 0.166, 0.5716], ["Hf", 0.9397, 0.3547, 0.0776], ["O", 0.4285, 0.1658, 0.4265], ["Hf", 0.4958, 0.6037, 0.2098], ["O", 0.022, 0.1616, 0.0731], ["O", 0.1216, 0.6399, 0.5991], ["O", 0.9269, 0.7312, 0.3276], ["Y", 0.4155, 0.5675, 0.7274], ["Hf", 0.2476, 0.3076, 0.7786], ["O", 0.3814, 0.7279, 0.8865], ["O", 0.4735, 0.9894, 0.1565], ["O", 0.2817, 0.9692, 0.9919], ["O", 0.4459, 0.014, 0.7778], ["Hf", 0.3921, 0.0636, 0.5981], ["O", 0.8463, 0.0698, 0.8138], ["O", 0.9279, 0.8934, 0.6193], ["Y", 0.8033, 0.6801, 0.1637], ["Hf", 0.8805, 0.8437, 0.8155], ["O", 0.281, 0.2071, 0.9459], ["Hf", 0.2764, 0.7217, 0.4764], ["O", 0.6009, 0.7491, 0.1312], ["O", 0.9459, 0.5387, 0.1286], ["O", 0.6102, 0.0473, 0.5836], ["O", 0.6683, 0.9325, 0.3534], ["O", 0.9166, 0.6756, 0.7301], ["O", 0.8586, 0.8988, 0.1566], ["O", 0.9304, 0.5161, 0.4942], ["Hf", 0.3601, 0.0492, 0.2915], ["Hf", 0.9139, 0.2504, 0.7434], ["O", 0.1568, 0.2822, 0.4221], ["Y", 0.5871, 0.8259, 0.5164], ["O", 0.1438, 0.7815, 0.1449], ["O", 0.6483, 0.3074, 0.4005], ["O", 0.0678, 0.375, 0.665], ["O", 0.4134, 0.389, 0.8806], ["O", 0.3229, 0.5708, 0.1139], ["O", 0.5447, 0.4669, 0.0695], ["O", 0.4999, 0.2335, 0.0927], ["Hf", 0.1328, 0.581, 0.1604], ["O", 0.0956, 0.1725, 0.7916], ["O", 0.964, 0.0523, 0.36], ["Hf", 0.2208, 0.7857, 0.9609], ["O", 0.7064, 0.1439, 0.212], ["O", 0.1033, 0.6345, 0.9461], ["O", 0.3628, 0.258, 0.6392], ["Y", 0.7252, 0.4888, 0.4872], ["O", 0.2303, 0.4948, 0.7897], ["O", 0.4284, 0.6927, 0.3605], ["O", 0.7515, 0.3494, 0.0408], ["O", 0.1606, 0.5894, 0.3468], ["Hf", 0.6317, 0.3314, 0.2019], ["Hf", 0.0958, 0.1998, 0.2633], ["O", 0.4063, 0.7404, 0.6122], ["O", 0.066, 0.8954, 0.886], ["Hf", 0.6157, 0.3867, 0.8921], ["Hf", 0.1256, 0.0741, 0.9454], ["Hf", 0.0397, 0.0211, 0.5404], ["O", 0.5419, 0.4637, 0.5785], ["Hf", 0.9447, 0.7137, 0.5247], ["O", 0.3042, 0.4963, 0.5239], ["O", 0.9323, 0.3043, 0.2618], ["O", 0.6757, 0.5319, 0.274], ["O", 0.7489, 0.3374, 0.7443], ["Hf", 0.0465, 0.544, 0.7864], ["O", 0.2081, 0.0379, 0.6133], ["O", 0.1474, 0.3887, 0.1174], ["O", 0.3773, 0.9257, 0.4492], ["Hf", 0.1137, 0.4541, 0.4888], ["O", 0.6904, 0.8565, 0.7469]]}, "structure_after_r2scan": {"lattice_angstrom": [[10.412, -0.299, -0.287], [-0.299, 10.689, 0.015], [-0.287, 0.015, 10.322]], "sites_fractional": [["Hf", 0.6771, 0.9548, 0.1718], ["O", 0.1046, 0.8401, 0.4574], ["Hf", 0.6639, 0.0501, 0.7828], ["Hf", 0.393, 0.3457, 0.4627], ["O", 0.9679, 0.394, 0.8862], ["Hf", 0.4605, 0.0781, 0.9713], ["Y", 0.7486, 0.1263, 0.4231], ["O", 0.7991, 0.731, 0.9618], ["O", 0.2638, 0.2185, 0.2025], ["Hf", 0.332, 0.3613, 0.0887], ["Y", 0.5862, 0.7598, 0.9148], ["O", 0.1738, 0.0152, 0.2547], ["Hf", 0.0258, 0.8845, 0.273], ["O", 0.5933, 0.1985, 0.8821], ["O", 0.5948, 0.5793, 0.8197], ["O", 0.4327, 0.4068, 0.2759], ["O", 0.7508, 0.6884, 0.5186], ["O", 0.6251, 0.9705, 0.9671], ["O", 0.9063, 0.1694, 0.5703], ["Hf", 0.9378, 0.3574, 0.0823], ["O", 0.4393, 0.1631, 0.4127], ["Hf", 0.4953, 0.598, 0.2204], ["O", 0.0217, 0.1745, 0.0692], ["O", 0.1313, 0.6312, 0.6108], ["O", 0.9317, 0.723, 0.3289], ["Y", 0.4006, 0.5738, 0.7236], ["Hf", 0.2512, 0.312, 0.7476], ["O", 0.3688, 0.7497, 0.8943], ["O", 0.474, 0.97, 0.1479], ["O", 0.2732, 0.9987, 0.9921], ["O", 0.4551, 0.0161, 0.7779], ["Hf", 0.401, 0.0503, 0.5869], ["O", 0.8473, 0.1101, 0.8267], ["O", 0.931, 0.8856, 0.629], ["Y", 0.802, 0.6665, 0.1664], ["Hf", 0.8833, 0.8146, 0.8201], ["O", 0.2733, 0.2317, 0.9318], ["Hf", 0.2876, 0.7565, 0.4604], ["O", 0.6014, 0.7406, 0.1326], ["O", 0.9512, 0.5381, 0.137], ["O", 0.6147, 0.042, 0.5877], ["O", 0.6802, 0.9293, 0.3621], ["O", 0.9223, 0.66, 0.7338], ["O", 0.8598, 0.8948, 0.1625], ["O", 0.9274, 0.5162, 0.4911], ["Hf", 0.364, 0.0647, 0.261], ["Hf", 0.9049, 0.2679, 0.7352], ["O", 0.1745, 0.3017, 0.4146], ["Y", 0.605, 0.8187, 0.5205], ["O", 0.1588, 0.7869, 0.1616], ["O", 0.669, 0.306, 0.3918], ["O", 0.0631, 0.3806, 0.6673], ["O", 0.4392, 0.377, 0.7958], ["O", 0.3261, 0.5732, 0.1157], ["O", 0.5202, 0.4394, 0.0509], ["O", 0.4716, 0.2105, 0.1189], ["Hf", 0.1405, 0.5895, 0.162], ["O", 0.0942, 0.1588, 0.7541], ["O", 0.9797, 0.0483, 0.3787], ["Hf", 0.2184, 0.8099, 0.973], ["O", 0.7015, 0.1372, 0.2062], ["O", 0.1031, 0.6523, 0.9529], ["O", 0.3544, 0.2239, 0.6198], ["Y", 0.715, 0.4773, 0.5063], ["O", 0.239, 0.4831, 0.8377], ["O", 0.4445, 0.6989, 0.3648], ["O", 0.7464, 0.3626, 0.0452], ["O", 0.1839, 0.5934, 0.3585], ["Hf", 0.6267, 0.3251, 0.1971], ["Hf", 0.0854, 0.1915, 0.2727], ["O", 0.411, 0.7546, 0.61], ["O", 0.0555, 0.9064, 0.8951], ["Hf", 0.6133, 0.3959, 0.8725], ["Hf", 0.1163, 0.0939, 0.9349], ["Hf", 0.041, 0.0267, 0.5738], ["O", 0.5149, 0.4723, 0.5436], ["Hf", 0.9508, 0.7083, 0.5277], ["O", 0.2824, 0.4463, 0.5848], ["O", 0.9342, 0.298, 0.267], ["O", 0.6703, 0.5228, 0.2665], ["O", 0.7434, 0.3598, 0.7124], ["Hf", 0.0631, 0.5413, 0.7957], ["O", 0.2214, 0.0006, 0.6176], ["O", 0.1429, 0.4033, 0.1169], ["O", 0.3729, 0.9291, 0.4207], ["Hf", 0.1071, 0.4624, 0.4879], ["O", 0.7002, 0.8603, 0.7542]]}, "run_times": ["r²SCAN and HSE06 on the channel in our DFT code, 2 runs (3 to 12 atoms): 22 to 28 s each on 16 vCPUs (AMD EPYC, Intel Xeon).", "melt, quench and vibrations of the glass with PET-MAD, 6 runs (87 atoms): 1,227 to 1,283 s each on 4 vCPUs (AMD EPYC).", "r²SCAN relaxation of the glass in our DFT code, 6 runs (87 atoms): 89 to 566 s each on 16 vCPUs (AMD EPYC, Intel Xeon).", "levels of the glass in our DFT code, once with HSE06 and twice with dielectric-dependent PBE0, 6 runs (87 atoms): 328 to 394 s each on 16 vCPUs (AMD EPYC).", "melt and quench of the film with PET-MAD, 16 runs (128 atoms): 2,084 to 2,881 s each on 4 vCPUs (AMD EPYC).", "relaxation of the sheet on the film with PET-MAD and D3, 16 runs (164 atoms): 199 to 629 s each on 4 vCPUs (AMD EPYC, Intel Xeon).", "r²SCAN+rVV10 relaxation of the stack in our DFT code, 16 runs (164 atoms): 78 to 240 s each on 16 vCPUs (AMD EPYC, Intel Xeon)."]}